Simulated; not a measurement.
{"formula": "NaBa3BiO6", "space_group": "R-3c", "property": "lattice thermal conductivity", "of": {"temperature_K": 600}, "method": {"name": "the phonons' Boltzmann equation with three-phonon, four-phonon and isotope scattering, and wave-like tunnelling between branches, on forces from r²SCAN", "program": "The DFT code, phono3py 4.13 and FourPhonon 1.3, with our own scripts for the force constants", "known_error": "In our test of r²SCAN near 300 K on 7 crystals with such strongly damped phonons, it was typically a factor of 1.4 from the measured value, and mostly too low."}, "notes": ["The crystal is taken as perfectly ordered, and any mixing of its elements on one kind of site, as in a solid solution, would usually lower the conductivity, and greatly if their masses differ widely.", "The conductivity is a mean over directions, for the perfect lattice as it is at 0 K, whether or not that survives to this temperature.", "The force constants were fitted to the forces in 64 randomly displaced supercells, with Born charges found by perturbation theory with r²SCAN.", "The strongest bonds set the cubic forces' share, which says little of a loosely held atom.", "The carriers' medians are weighted by the heat that each mode carries, and that of the free path needn't be the product of the other two. These medians follow whichever modes still carry the heat, so more scattering can raise them.", "Branches are counted from the lowest at each wavevector.", "The phonons' mesh has 375 wavevectors, and a listed mode's share of the heat is that of all its equivalent wavevectors together. The modes nearest Γ also stand for the longer waves that the mesh misses, so their shares, and those of the lowest frequencies, depend on the mesh.", "Tunnelling between branches is in the conductivity, and is left out of the shares of the heat and of the medians.", "Wavevectors q are in the reciprocal axes of the conventional cell.", "The vibrations are calculated without spin–orbit coupling, which can shift them with such heavy atoms.", "The remaining notes are on the crystal's structure and ground state.", "The gap in r²SCAN is typically 20 to 30% too narrow, by our tests."], "caution": "Some of these results are doubtful; see the notes after them.", "structure": {"cell": {"a": 10.432, "c": 12.121}, "sites": [["Na", "6a", 0, 0, 0.25], ["Ba", "18e", 0.3504, 0, 0.25], ["Bi", "6b", 0, 0, 0], ["O", "36f", 0.0214, 0.1753, 0.3972]], "relaxed_in": "r²SCAN", "starting_structure": "a calculated one from the Materials Project"}, "values": {"conductivity_W_per_m_K": 1.7, "conductivity_by_axis_W_per_m_K": {"a": 1.7, "b": 1.7, "c": 1.8}, "isotopically_pure_conductivity_W_per_m_K": 1.7, "conductivity_in_100_nm_grains_W_per_m_K": 1.4, "conductivity_by_axis_within_one_100_nm_grain_W_per_m_K": {"a": 1.4, "b": 1.4, "c": 1.5}, "frequency_below_which_heat_is_carried_in_100_nm_grains_cm-1": {"50%": 50, "90%": 139}, "percent_of_heat_by_the_lowest_three_branches_in_100_nm_grains": 69, "lattice_thermal_diffusivity_mm2_per_s": 0.74, "isochoric_heat_capacity_MJ_per_m3_K": 2.31, "heat_carriers": {"median_free_path_nm": 16, "median_speed_km_per_s": 2.3, "median_lifetime_ps": 6.1, "percent_of_heat_capacity_that_carries_half_the_heat": 0.7}, "frequency_below_which_heat_is_carried_cm-1": {"50%": 44, "90%": 122}, "percent_of_heat_by_frequency_cm-1": {"0 to 50": 57, "50 to 100": 26, "100 to 150": 9, "150 to 200": 1, "200 to 250": 1, "250 to 300": 2, "over 300": 3}, "percent_of_heat_by_branch": {"1": 20, "2": 27, "3": 27, "4": 2, "5": 1, "6": 1, "7 to 66": 22}, "modes_that_carry_the_most_heat": [{"branch": 3, "at": "q = (1/5, 0, 0)", "equivalent_wavevectors": 6, "frequency_cm-1": 34, "speed_km_per_s": 4.5, "lifetime_ps": 13, "percent_of_heat": 6.8}, {"branch": 3, "at": "q = (0, 0, 1/5)", "equivalent_wavevectors": 2, "frequency_cm-1": 26, "speed_km_per_s": 4.7, "lifetime_ps": 30, "percent_of_heat": 4.1}, {"branch": 2, "at": "q = (1/5, 0, 0)", "equivalent_wavevectors": 6, "frequency_cm-1": 18, "speed_km_per_s": 2.5, "lifetime_ps": 24, "percent_of_heat": 3.7}, {"branch": 3, "at": "q = (1/5, 0, 1/5)", "equivalent_wavevectors": 6, "frequency_cm-1": 40, "speed_km_per_s": 4.2, "lifetime_ps": 9.3, "percent_of_heat": 3.3}, {"branch": 3, "at": "q = (0, 1/5, 1/5)", "equivalent_wavevectors": 6, "frequency_cm-1": 41, "speed_km_per_s": 4.3, "lifetime_ps": 8.5, "percent_of_heat": 3.2}, {"branch": 2, "at": "q = (0, 1/5, 1/5)", "equivalent_wavevectors": 6, "frequency_cm-1": 25, "speed_km_per_s": 2.6, "lifetime_ps": 22, "percent_of_heat": 3.1}, {"branch": 2, "at": "q = (1/5, 0, 1/5)", "equivalent_wavevectors": 6, "frequency_cm-1": 25, "speed_km_per_s": 2.7, "lifetime_ps": 20, "percent_of_heat": 3.0}, {"branch": 1, "at": "q = (1/5, 0, 0)", "equivalent_wavevectors": 6, "frequency_cm-1": 17, "speed_km_per_s": 2.3, "lifetime_ps": 18, "percent_of_heat": 2.5}], "heat_capacity_weighted_anharmonic_linewidth_percent_of_frequency": 6.5, "cubic_forces_at_classical_thermal_displacements_percent_of_harmonic": 25, "four_phonon_percent_of_heat_carrying_phonons_scattering": 12, "tunnelling_percent_of_conductivity": 23}, "ground_state": {"method": "r²SCAN", "program": "dft", "energy_above_hull_meV_per_atom": 0, "magnetic_order": "none"}, "notes_on_the_results": {"notes": ["The conductivity would be 11% higher without four-phonon scattering, and unchanged in the relaxation-time approximation.", "Our own correction for the longest sound waves, which phono3py's mesh samples poorly, gives 11% of the conductivity.", "The grains' walls are taken to scatter every phonon. The conductivity in grains includes 0.40 W/(m K) of tunnelling, which was calculated again with the walls' scattering added to the modes' widths. The values by axis within one grain include tunnelling.", "Tunnelling isn't calculated again for the mean values without four-phonon scattering and with one isotope of each element, but is held at 0.40 W/(m K).", "By the fitted force constants, the lowest optical mode at Γ is 77 cm⁻¹, moving the atoms mostly perpendicular to c, with 94% of its kinetic energy on Ba; and the lowest mode of the waves that double the cell, at q = (1/2, 0, 1/2), is 54 cm⁻¹, moving the atoms mostly perpendicular to c, with 66% of its kinetic energy on Ba and 22% on Bi. A mode can be low because its atoms are heavy, so these shares needn't show which atom is held most loosely.", "At 600 K its phonons are strongly damped. Heat then also shifts their frequencies, which is left out, and can change the value by a third or more.", "A separate calculation of its harmonic spectrum, by frozen waves, found no imaginary mode at its own wavevectors."]}, "run_times": {"this_property": ["Drawing of randomly displaced supercells: 3 s on 4 vCPUs (AMD EPYC).", "r²SCAN single point, 68 runs: from 9 s (88 atoms, 2 k-points) to 38 s (110 atoms, 2×2×2 k-mesh) on 16 vCPUs, summing to 19 min.", "r²SCAN DFPT permittivity and Born charges with their ground state (22 atoms, 54 k-points, further k-points of its own for the field's response): 20 s on 16 vCPUs (AMD EPYC).", "phono3py and FourPhonon, phonon Boltzmann transport with three-phonon scattering and randomly sampled four-phonon processes, after a fit of force constants to given forces (22 atoms, 375 three-phonon q-points): 9.8 min on 16 vCPUs (Intel Xeon).", "Together these used 7.8 vCPU-hours."]}}